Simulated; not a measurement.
{"material": "amorphous SiO₂/largely crystalline HfO₂ with an oxide layer of 50% Al and 50% Ra", "family": "dipole layers between amorphous silica and largely crystalline hafnia", "design": {"dopant": "Ra", "codopant": "Al", "share": 50}, "added_cations_1e14_per_cm2": {"Al": 3.63, "Ra": 3.63}, "method": "Learned potentials made this structure. NEP89 quenched the two films, and PET-MAD relaxed them, and then, with every mass set to 25 u, melted the middle of the stack at 5000 K, held it at 3200 K for 4.5 ps, cooled it to 1400 K in 9 ps and then to 100 K, and relaxed it. r²SCAN at 500 eV (PAW, Γ point, dipole correction) then relaxed it for up to 12 steps, towards 0.12 eV/Å. Atoms tagged 0 stayed where the potentials put them, and those tagged 2 moved as one body. The undoped stacks' and crystalline oxides' values were calculated beforehand in the DFT code, with the same PAW files. A threshold shift is the vacuum step of a blank, which is the same stack with a layer of HfO₂, less this stack's.", "check_against_measurements": "This method missed its check: for six elements, differences between mean shifts were 0.32 V off, where 0.25 was allowed and predicting no change gives 0.44. That supports a large change's direction, and not its size. The other quantities are unchecked. Measured with Al alone, in other stacks: +40 mV for each 10¹⁴/cm² (Suarez-Segovia et al., IEEE Electron Device Letters), and +0.12 V for 0.56 nm of its oxide (Zheng et al., IEEE Transactions on Electron Devices, 2022). No measured shift was compared for Ra.", "limits": "There is no silicon channel, gate metal or fixed charge, and the layer was put at the interface by hand. The potentials have no explicit long-range electrostatics. PET-MAD's energies favour large dipoles more than r²SCAN's do, so it probably exaggerates differences between layers. The slab's free faces can set its gap. The melt's height is fixed by an assumed volume for each oxide, which the added thickness mostly repeats.", "note": "This is one small glass. Its step scatters from glass to glass by 0.6 to 1.2 V, depending on the layer, so only the mean of many is a prediction. A state's shares are as the DFT code divides it among the atoms, and another division would give other shares.", "zero_of_the_shifts": "The blank only adds HfO₂ to HfO₂, which should shift nothing, yet its vacuum step lies 0.26 ± 0.05 V from that of the stack with no layer, for an unknown cause. So the zero of these shifts is unsure by about that much, and those from the blank were mostly more negative than the measured ones.", "threshold_shift_of_all_cells_V": {"mean": -0.494, "standard_error": 0.077, "cells": 127, "mean_from_the_stack_with_no_layer": -0.227}, "r2SCAN": {"vacuum_step_hafnia_less_silica_eV": -1.63, "slab_gap_eV": 3.746, "highest_filled_state_shares": {"Si": 0.0, "O": 0.91, "Hf": 0.02, "Al": 0.02, "Ra": 0.05}, "lowest_empty_state_shares": {"Si": 0.0, "O": 0.4, "Hf": 0.6, "Al": 0.0, "Ra": 0.0}, "threshold_shift_V": -0.282, "largest_force_left_eV_per_angstrom": 0.065, "dopants": {"Al": {"effective_coordination_number": 4.04, "oxygen_bond_angstrom": 1.773, "share_of_its_oxygens_on_Si": 0.56, "share_of_its_oxygens_on_Hf": 0.38}, "Ra": {"effective_coordination_number": 6.47, "oxygen_bond_angstrom": 2.859, "share_of_its_oxygens_on_Si": 0.43, "share_of_its_oxygens_on_Hf": 0.61}}, "Si_O_Si_bridges": 43, "oxygens_on_one_Si": 10, "O_O_bonds": 0}, "structure_from_the_learned_potentials": {"cell_angstrom": [10.5, 10.5, 29.0], "elements": "Si Si O O O O Si Si O Si Si Si O O Si O O O O O Si Si Si O Si Si O O Si Si O Si O O O O O Si Si O O O O O O O O O O O Si O Si O O O Si O O O Si O O O O O O O O Si Si O O O O O O O O Hf Hf O Hf Hf O O Hf O O Hf Hf O O O Hf O O O O O O O Hf O O Hf Hf Hf Hf O O Hf Hf O O O Hf Hf O O O O O O Hf O O Hf Hf O O O O Hf O O Hf O O O Hf O Hf O Al Al Ra O O Al O O O O Ra O Al Ra O O O Ra", "tags": "010100010111011111010101011000001110111100011011101101011010000110011010122222112222222112211212121211111112222112212221112122121212211111221111111111111111111111", "positions_angstrom": [[0.085, 1.847, 6.156], [0.34, 9.462, 9.642], [5.733, 1.923, 8.819], [1.216, 2.354, 11.785], [9.48, 2.924, 5.525], [9.494, 8.159, 6.096], [8.336, 3.964, 6.152], [1.868, 0.922, 11.329], [6.788, 7.422, 5.866], [3.437, 4.824, 10.623], [6.86, 1.743, 9.981], [3.182, 9.125, 12.873], [6.843, 3.628, 5.577], [4.63, 5.919, 10.464], [4.811, 7.467, 10.936], [10.414, 8.375, 14.218], [6.037, 7.763, 11.93], [8.338, 8.459, 15.996], [8.656, 5.58, 6.047], [8.005, 7.192, 13.66], [0.212, 9.227, 6.447], [10.096, 2.627, 11.441], [4.4, 2.756, 8.424], [9.248, 3.636, 12.438], [8.275, 7.118, 6.528], [8.938, 7.514, 9.534], [1.026, 0.354, 10.071], [4.267, 8.167, 5.085], [3.259, 9.254, 5.835], [3.869, 7.798, 8.203], [1.657, 8.867, 5.724], [5.261, 3.991, 5.838], [9.455, 1.174, 11.602], [8.257, 7.149, 10.959], [1.104, 8.322, 10.566], [4.216, 2.88, 5.213], [3.488, 7.933, 11.809], [4.809, 0.859, 11.897], [7.636, 7.974, 12.256], [3.621, 3.56, 9.625], [1.594, 2.156, 5.607], [10.28, 0.24, 5.96], [2.362, 7.375, 8.631], [4.788, 8.212, 9.498], [2.545, 8.579, 14.214], [8.092, 7.309, 8.148], [8.251, 1.558, 9.161], [3.446, 1.002, 10.972], [7.087, 2.988, 11.014], [3.715, 9.208, 7.405], [7.647, 3.157, 12.569], [9.265, 9.109, 9.792], [5.203, 6.975, 5.764], [6.621, 4.258, 13.201], [8.313, 3.641, 7.732], [8.062, 9.48, 12.559], [9.14, 7.609, 14.819], [0.012, 2.103, 7.758], [10.292, 6.581, 9.303], [4.516, 6.73, 7.204], [3.172, 1.799, 5.884], [5.078, 5.465, 5.138], [3.427, 1.845, 7.495], [1.978, 5.61, 10.513], [10.013, 3.324, 9.964], [3.462, 0.288, 5.328], [4.916, 3.97, 7.45], [4.499, 10.082, 12.892], [6.114, 0.623, 10.957], [9.313, 2.744, 8.626], [1.321, 6.908, 9.768], [0.502, 9.185, 8.066], [9.706, 6.141, 15.251], [4.404, 4.205, 22.103], [1.927, 2.45, 23.86], [4.736, 5.955, 23.914], [9.986, 2.448, 23.915], [1.928, 5.952, 23.861], [4.635, 9.358, 20.148], [10.296, 4.995, 16.846], [3.294, 9.452, 22.387], [7.176, 9.454, 23.859], [5.881, 7.701, 23.489], [0.63, 4.197, 23.49], [4.404, 0.703, 22.103], [1.876, 7.703, 21.902], [0.629, 7.698, 23.489], [1.565, 6.893, 19.272], [3.833, 2.423, 20.337], [0.632, 0.698, 23.49], [8.544, 9.451, 22.387], [9.372, 3.556, 18.192], [3.928, 5.918, 20.296], [9.656, 0.699, 22.102], [2.449, 2.449, 18.561], [7.126, 7.698, 21.902], [1.648, 0.156, 15.56], [1.927, 9.45, 23.86], [10.051, 8.343, 18.192], [7.178, 5.954, 23.862], [6.416, 5.606, 19.528], [6.825, 0.251, 18.541], [5.115, 4.116, 20.019], [8.568, 5.832, 17.499], [6.321, 2.574, 19.596], [0.139, 7.944, 20.07], [10.258, 3.911, 19.95], [3.293, 5.954, 22.388], [5.879, 0.701, 23.49], [4.736, 9.451, 23.914], [7.174, 2.45, 23.859], [0.316, 1.539, 16.191], [8.372, 9.33, 17.818], [9.987, 5.949, 23.912], [1.876, 4.201, 21.904], [9.185, 9.606, 20.249], [8.543, 2.448, 22.388], [8.544, 5.949, 22.387], [4.734, 2.455, 23.915], [1.361, 9.517, 20.046], [6.779, 2.944, 16.796], [7.15, 7.925, 18.84], [9.654, 4.197, 22.103], [9.061, 0.734, 17.242], [3.294, 2.454, 22.387], [7.126, 0.7, 21.903], [10.068, 0.56, 14.291], [5.879, 4.202, 23.491], [7.813, 2.158, 18.195], [7.124, 4.203, 21.904], [9.016, 2.292, 20.28], [1.876, 0.704, 21.902], [9.655, 7.7, 22.1], [5.264, 7.495, 19.726], [1.688, 5.967, 16.592], [1.235, 4.348, 18.575], [5.216, 0.761, 19.734], [1.109, 2.457, 20.219], [4.405, 7.703, 22.101], [9.986, 9.449, 23.914], [0.224, 0.623, 20.149], [9.244, 5.98, 20.21], [2.787, 5.769, 18.253], [3.894, 0.926, 18.268], [0.909, 9.808, 14.198], [4.877, 3.839, 13.177], [2.285, 9.089, 17.454], [3.56, 4.384, 12.156], [10.353, 3.438, 15.659], [8.75, 0.514, 13.071], [4.322, 4.233, 14.769], [1.867, 10.239, 12.547], [3.974, 4.067, 18.334], [2.158, 2.521, 16.615], [1.821, 5.459, 14.012], [0.917, 0.978, 18.22], [7.942, 6.312, 19.001], [6.558, 5.402, 15.745], [4.86, 2.106, 12.894], [7.596, 1.8, 13.447], [4.289, 7.207, 18.035], [4.608, 1.741, 15.684]]}, "structure_after_r2SCAN": {"cell_angstrom": [10.5, 10.5, 29.0], "elements": "Si Si O O O O Si Si O Si Si Si O O Si O O O O O Si Si Si O Si Si O O Si Si O Si O O O O O Si Si O O O O O O O O O O O Si O Si O O O Si O O O Si O O O O O O O O Si Si O O O O O O O O Hf Hf O Hf Hf O O Hf O O Hf Hf O O O Hf O O O O O O O Hf O O Hf Hf Hf Hf O O Hf Hf O O O Hf Hf O O O O O O Hf O O Hf Hf O O O O Hf O O Hf O O O Hf O Hf O Al Al Ra O O Al O O O O Ra O Al Ra O O O Ra", "tags": "010100010111011111010101011000001110111100011011101101011010000110011010122222112222222112211212121211111112222112212221112122121212211111221111111111111111111111", "positions_angstrom": [[0.085, 1.847, 6.156], [0.309, 9.403, 9.642], [5.733, 1.923, 8.819], [1.177, 2.23, 11.808], [9.48, 2.924, 5.525], [9.494, 8.159, 6.096], [8.336, 3.964, 6.152], [1.835, 0.811, 11.329], [6.788, 7.422, 5.866], [3.444, 4.777, 10.604], [6.851, 1.67, 9.967], [3.118, 8.98, 12.758], [6.843, 3.628, 5.577], [4.619, 5.854, 10.32], [4.822, 7.374, 10.859], [10.385, 7.874, 14.321], [6.027, 7.583, 11.885], [8.172, 7.785, 15.992], [8.656, 5.58, 6.047], [7.99, 6.861, 13.552], [0.212, 9.227, 6.447], [10.053, 2.479, 11.459], [4.4, 2.756, 8.424], [9.2, 3.462, 12.461], [8.275, 7.118, 6.528], [8.948, 7.433, 9.519], [0.998, 0.291, 10.051], [4.267, 8.167, 5.085], [3.259, 9.254, 5.835], [3.869, 7.798, 8.203], [1.657, 8.867, 5.724], [5.261, 3.991, 5.838], [9.436, 1.01, 11.582], [8.272, 6.974, 10.907], [1.063, 8.245, 10.567], [4.216, 2.88, 5.213], [3.473, 7.822, 11.679], [4.771, 0.73, 11.85], [7.626, 7.737, 12.221], [3.586, 3.5, 9.622], [1.594, 2.156, 5.607], [10.28, 0.24, 5.96], [2.362, 7.375, 8.631], [4.828, 8.194, 9.466], [2.455, 8.288, 14.026], [8.092, 7.309, 8.148], [8.246, 1.532, 9.129], [3.404, 0.874, 10.934], [7.066, 2.881, 11.026], [3.715, 9.208, 7.405], [7.601, 2.981, 12.596], [9.248, 9.024, 9.802], [5.203, 6.975, 5.764], [6.574, 4.056, 13.248], [8.313, 3.641, 7.732], [8.038, 9.24, 12.521], [9.056, 7.087, 14.796], [0.012, 2.103, 7.758], [10.31, 6.522, 9.242], [4.516, 6.73, 7.204], [3.172, 1.799, 5.884], [5.078, 5.465, 5.138], [3.427, 1.845, 7.495], [1.975, 5.554, 10.496], [9.997, 3.244, 10.002], [3.462, 0.288, 5.328], [4.916, 3.97, 7.45], [4.44, 9.938, 12.843], [6.08, 0.52, 10.904], [9.313, 2.744, 8.626], [1.324, 6.853, 9.744], [0.502, 9.185, 8.066], [9.56, 5.588, 15.193], [4.506, 3.433, 21.99], [2.03, 1.678, 23.747], [4.839, 5.183, 23.801], [10.089, 1.676, 23.802], [2.03, 5.18, 23.748], [4.518, 8.592, 20.008], [10.268, 4.265, 16.609], [3.396, 8.68, 22.274], [7.279, 8.681, 23.746], [5.984, 6.929, 23.376], [0.732, 3.425, 23.377], [4.506, -0.069, 21.99], [1.978, 6.93, 21.789], [0.731, 6.926, 23.376], [1.68, 6.309, 19.066], [3.767, 1.676, 20.228], [0.735, -0.074, 23.377], [8.647, 8.679, 22.274], [9.579, 2.516, 17.888], [3.902, 5.159, 20.173], [9.759, -0.073, 21.989], [2.345, 1.751, 18.52], [7.229, 6.926, 21.789], [1.542, -0.298, 15.538], [2.03, 8.678, 23.747], [9.953, 7.508, 18.097], [7.28, 5.181, 23.749], [6.384, 4.846, 19.453], [6.713, -0.51, 18.416], [5.063, 3.36, 19.856], [8.59, 4.868, 17.562], [6.246, 1.788, 19.523], [0.173, 7.165, 19.902], [10.147, 3.164, 19.732], [3.395, 5.182, 22.275], [5.981, -0.071, 23.377], [4.838, 8.679, 23.801], [7.276, 1.678, 23.746], [0.161, 1.017, 16.172], [8.298, 8.597, 17.822], [10.089, 5.177, 23.799], [1.979, 3.429, 21.791], [9.118, 8.859, 20.101], [8.646, 1.676, 22.275], [8.646, 5.177, 22.274], [4.836, 1.682, 23.802], [1.273, 8.789, 19.972], [6.752, 2.269, 16.774], [7.088, 7.135, 18.747], [9.756, 3.425, 21.99], [9.01, -0.057, 17.228], [3.396, 1.681, 22.274], [7.228, -0.072, 21.79], [9.957, 0.088, 14.243], [5.981, 3.43, 23.378], [7.743, 1.387, 18.105], [7.226, 3.43, 21.791], [8.906, 1.559, 20.129], [1.979, -0.069, 21.79], [9.757, 6.928, 21.987], [5.182, 6.719, 19.572], [1.607, 5.257, 16.423], [1.206, 3.748, 18.619], [5.104, 0.009, 19.567], [0.977, 1.733, 20.155], [4.507, 6.931, 21.988], [10.089, 8.676, 23.801], [0.131, -0.129, 19.96], [9.236, 5.219, 20.135], [2.73, 5.036, 18.032], [3.814, 0.257, 18.108], [0.812, 9.376, 14.181], [4.822, 3.687, 13.201], [2.329, 8.493, 17.333], [3.607, 4.377, 12.139], [10.228, 2.818, 15.341], [8.695, 0.284, 13.009], [4.24, 4.0, 14.786], [1.822, 10.086, 12.498], [3.919, 3.315, 18.2], [1.913, 2.074, 16.645], [1.65, 5.437, 13.766], [0.931, 0.227, 18.145], [7.918, 5.559, 18.956], [6.48, 4.975, 15.855], [4.791, 1.974, 12.842], [7.559, 1.576, 13.394], [4.307, 6.423, 17.845], [4.426, 1.426, 15.584]]}, "run_times": ["melt and quench of 2 cells with the learned potential PET-MAD, 64 runs (162 atoms): 1,942 to 4,843 s each on 4 vCPUs (AMD EPYC, Intel Xeon).", "r²SCAN relaxation, 128 runs (162 atoms): 213 to 3,487 s each on 16 vCPUs (AMD EPYC, Intel Xeon).", "HSE06 single point, 4 runs (162 atoms): 489 to 642 s each on 16 vCPUs (AMD EPYC)."]}